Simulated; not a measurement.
{"formula": "BaPt3Au2", "space_group": "P6/mmm", "property": "surface energy and work function", "of": {"face": "(0 0 0 1)", "termination": "half a plane of BaAu2, with 3 Pt at 2.23 Å beneath it as cut"}, "method": {"name": "r²SCAN on a slab", "program": "dft", "known_error": "In our r²SCAN tests, work functions were 0.2 eV too low on average and up to 0.7 (37 faces of 16 crystals), and five elements' mean surface energies within 21% of measurement; compounds' are untested."}, "notes": ["The surface stress is rough: in our test on one face of a metal, it went from 0.8 to 1.9 N/m with the mesh and the thickness.", "The cut leaves half of one plane on each side, and a face that ends in a whole plane can have very different values.", "The cut breaks 22.0 Ba–Pt (3.59 Å), 22.0 Pt–Au (2.76 Å), 11.0 Ba–Au (3.24 Å) and 3.7 Au–Au (3.24 Å) bonds per nm², for the two new faces together.", "The slab is bare and stoichiometric. A learned potential (PET-OMat) chose its cut and starting positions, from which r²SCAN relaxed it. A reconstruction may have been missed, and no other thickness was tried.", "The values leave out spin–orbit coupling."], "caution": "Some of these results are doubtful; see the notes after them.", "structure": {"cell": {"a": 5.613, "c": 4.466}, "sites": [["Ba", "1a", 0, 0, 0], ["Pt", "3g", 0.5, 0, 0.5], ["Au", "2c", "1/3", "2/3", 0]], "relaxed_in": "r²SCAN", "starting_structure": "a calculated one from the Open Quantum Materials Database", "slab": {"atoms": 48, "thickness_A": 17.9, "surface_cell": {"a": 5.61, "b": 9.72, "gamma": 90.0}}}, "values": {"surface_energy_J_per_m2": 1.43, "work_function_eV": 3.74, "tensile_surface_stress_averaged_over_directions_N_per_m": 2.8, "outer_atoms_move_out_from_slab_middle_A": {"Ba": -0.52, "Au": -0.02}}, "ground_state": {"method": "r²SCAN", "program": "dft", "energy_above_hull_meV_per_atom": 3, "magnetic_order": "none"}, "notes_on_the_results": {"notes": ["Relaxing moves Au atoms by up to 1.3 Å, so the values are of a face that has rearranged, and may no longer end as it was cut.", "Another cut of this face gives 1.53 J/m², as the mean of its two sides."]}, "run_times": {"this_property": ["The learned potential PET-OMat, first guess at the structure, which DFT may not use (6 atoms): 7 s on 4 vCPUs (Intel Xeon).", "The learned potential PET-OMat, screening and relaxations of candidate slabs, 4 runs (at most 112 atoms): from 35 s (1 face) to 2.7 min (12 faces) on 16 vCPUs (AMD EPYC), summing to 4.8 min.", "r²SCAN relaxation in a fixed cell, 3 runs (cell with vacuum): from 18 s (24 atoms, 49 k-points, 4 steps) to 1.9 min (48 atoms, 28 k-points, 5 steps) on 16 vCPUs (AMD EPYC), summing to 3.1 min.", "r²SCAN single point, 4 runs: from 23 s (24 atoms, 100 k-points, cell with vacuum) to 97 s (48 atoms, 60 k-points, cell with vacuum) on 16 vCPUs, summing to 4.1 min.", "r²SCAN single point, 2 runs (6 atoms): 27 s (1,500 k-points) and 93 s (1,792 k-points) on 4 vCPUs (Intel Xeon).", "r²SCAN relaxation in a fixed cell (60 atoms, 18 k-points, cell with vacuum, 5 steps): 3.0 min on 16 vCPUs (AMD EPYC).", "r²SCAN relaxation in a fixed cell, 2 runs (cell with vacuum): 4 s (18 atoms, 63 k-points, 4 steps) and 5 s (36 atoms, 36 k-points, 5 steps) on one H100 GPU.", "r²SCAN single point (60 atoms, 32 k-points, cell with vacuum): 7 s on one H100 GPU.", "r²SCAN single point, 3 runs: from 75 s (18 atoms, 130 k-points, cell with vacuum) to 6.6 min (12 atoms, 896 k-points) on 4 vCPUs, summing to 11 min.", "r²SCAN single point, 2 runs: 21 s (12 atoms, 896 k-points) and 1.9 min (36 atoms, 64 k-points, cell with vacuum) on 16 vCPUs (AMD EPYC).", "Together these used 5.4 vCPU-hours and 16 s of an H100.", "These runs were for 6 cuts of its faces together."]}}